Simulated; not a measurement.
{"material": "amorphous Hf₀.₆Ho₀.₄O₁.₈ on GaN", "family": "amorphous insulators on GaN and silicon carbide", "design": {"channel": "GaN", "host": "Hf", "guest": "Ho", "share": 0.4, "nitrogen": 0}, "what": "one cell of amorphous Hf₀.₆Ho₀.₄O₁.₈", "formula": "Hf21Ho14O63", "method": "Quenched from the melt with the learned potential PET-MAD, which also gave the vibrations, and relaxed with its cell in r²SCAN (our DFT code). The gap with vibrations is from one snapshot, so its difference from the gap at rest is noisy. A gap is at Γ. It passes over one filled level for every 20 anions, and up to as many empty ones that are spread over fewer than ten atoms. The optical permittivity is from r²SCAN in VASP.", "check_against_measurements": {"summary": "Barriers for holes were compared with 18 photoemission values from three groups, mostly of simple oxides on GaN. A change of insulator within one group's values was 0.63 eV off, against 1.03 eV for predicting no change, but among the metal oxides alone it was hardly better than predicting no change. Barriers for electrons failed the same check (1.6 eV off, no better than no change), and oxynitrides, the interface's own dipole and the other properties are unchecked.", "properties": {"barrier for holes": {"bar": "missed, with an error in a change of 0.63 eV, where 0.5 was allowed and predicting no change gives 1.03", "least_change_taken_as_resolved": "0.65 eV"}}, "failed": {"barrier for electrons": "an error in a change of 1.63 eV, against a bar of 0.50 and 1.60 for predicting no change"}}, "known_limit": "Against 12 measured cases on GaN and SiC, ten of this method's conduction edges were within about 0.8 eV, as often high as low. MgO's was about 3 eV too low, and that of an oxide of Al and Ti 1.5 eV too high. So a change in the barrier for electrons between insulators was no better than predicting none. Where our DFT code holds a lanthanide's 4f shell in the core, it uses pslibrary's PAW files with an added f projector. That projector was set by agreement with VASP, so a repeat in VASP isn't wholly independent.", "caveats": ["The learned potential treated Ho as Y. DFT has Ho with its 4f shell in the core, so the edges leave out any 4f levels.", "By our own rule, a cell is partly crystallised if its cations' strongest Bragg peak is over half a perfect crystal's. Glassy ones have 0.15 to 0.4 of it, and some lie between.", "The hybrid's gaps of these glasses can miss those of real films by about 2 eV either way. Silica's is 9.9 eV against a measured 8.9 (Afanas'ev and Stesmans, 2000), and MgO's barriers on GaN are 2.3 eV for holes and 0.1 for electrons, against a measured 1.2 and 2.8 (Supardan and colleagues, 2019)."], "quench_ps": 14.4, "partly_crystallised": true, "density_g_cm3": 8.527, "optical_permittivity_zz": 3.906, "gap_ev": {"r2scan": 4.31, "hse06": 5.362, "dielectric_dependent_pbe0": 6.162, "dielectric_dependent_pbe0_with_vibrations": 6.032}, "cations": {"Hf": {"anions_around": 6.143, "median_bond_angstrom": 2.1}, "Ho": {"anions_around": 6.643, "median_bond_angstrom": 2.265}}, "largest_force_left_ev_angstrom": 0.064, "structure_from_learned_potential": {"lattice_angstrom": [[11.171, 0.0, 0.0], [0.0, 11.171, 0.0], [0.0, 0.0, 11.171]], "sites_fractional": [["O", 0.1159, 0.8143, 0.8299], ["Ho", 0.4099, 0.0969, 0.827], ["O", 0.7912, 0.9775, 0.2133], ["O", 0.0744, 0.9817, 0.6231], ["Hf", 0.5348, 0.9398, 0.0845], ["Ho", 0.8976, 0.9591, 0.5388], ["O", 0.4151, 0.7303, 0.6387], ["Ho", 0.0824, 0.2415, 0.4322], ["O", 0.4521, 0.474, 0.9031], ["O", 0.2138, 0.6129, 0.3403], ["Hf", 0.8532, 0.1439, 0.282], ["O", 0.1273, 0.1173, 0.8314], ["O", 0.6402, 0.8846, 0.7167], ["O", 0.1479, 0.6686, 0.5725], ["O", 0.8398, 0.4887, 0.0643], ["Hf", 0.8858, 0.4754, 0.2589], ["Hf", 0.8541, 0.9925, 0.037], ["Hf", 0.0311, 0.9769, 0.799], ["O", 0.3604, 0.2407, 0.7017], ["Hf", 0.4184, 0.249, 0.0789], ["O", 0.7317, 0.459, 0.3618], ["O", 0.3302, 0.4104, 0.104], ["Ho", 0.5186, 0.6054, 0.7634], ["Hf", 0.2145, 0.474, 0.2241], ["O", 0.8752, 0.8983, 0.7309], ["O", 0.6317, 0.7948, 0.1678], ["O", 0.9234, 0.3055, 0.3194], ["O", 0.0689, 0.3121, 0.9652], ["O", 0.8775, 0.0696, 0.8734], ["Ho", 0.2561, 0.9525, 0.5512], ["O", 0.6968, 0.1931, 0.3521], ["O", 0.6514, 0.4291, 0.7792], ["Hf", 0.5276, 0.6285, 0.2775], ["O", 0.3179, 0.9464, 0.738], ["O", 0.686, 0.633, 0.9062], ["O", 0.4703, 0.486, 0.3692], ["O", 0.0806, 0.4732, 0.8054], ["O", 0.9186, 0.6381, 0.6603], ["O", 0.832, 0.66, 0.2347], ["Ho", 0.1799, 0.2991, 0.785], ["Hf", 0.0172, 0.4762, 0.987], ["Hf", 0.3416, 0.5798, 0.9899], ["Hf", 0.082, 0.6391, 0.7467], ["O", 0.7832, 0.094, 0.6172], ["O", 0.565, 0.3005, 0.5399], ["O", 0.2462, 0.1172, 0.4377], ["Ho", 0.5587, 0.8161, 0.5384], ["O", 0.9307, 0.1384, 0.1193], ["Hf", 0.7637, 0.8231, 0.3068], ["Ho", 0.6304, 0.421, 0.9794], ["O", 0.4518, 0.9888, 0.4757], ["O", 0.1598, 0.5764, 0.0426], ["O", 0.6778, 0.9847, 0.9722], ["O", 0.7088, 0.9311, 0.443], ["O", 0.4175, 0.9482, 0.9559], ["O", 0.6098, 0.5632, 0.1287], ["O", 0.2709, 0.1542, 0.1783], ["Ho", 0.789, 0.7289, 0.7731], ["Hf", 0.5912, 0.3428, 0.3353], ["O", 0.1538, 0.3085, 0.5914], ["O", 0.39, 0.9098, 0.2159], ["O", 0.5285, 0.2505, 0.9291], ["Hf", 0.3701, 0.0733, 0.3044], ["O", 0.4527, 0.2211, 0.3589], ["O", 0.0397, 0.9531, 0.0023], ["O", 0.5714, 0.333, 0.159], ["O", 0.5035, 0.0967, 0.1564], ["Hf", 0.0676, 0.7056, 0.4083], ["Ho", 0.3356, 0.6064, 0.5169], ["O", 0.9643, 0.0803, 0.3992], ["O", 0.2424, 0.7989, 0.0392], ["O", 0.0458, 0.4443, 0.1754], ["O", 0.0828, 0.7573, 0.2102], ["O", 0.4173, 0.732, 0.3806], ["Ho", 0.3436, 0.3023, 0.5096], ["O", 0.2999, 0.2079, 0.9484], ["Hf", 0.0613, 0.7694, 0.0287], ["O", 0.4205, 0.466, 0.637], ["Ho", 0.1257, 0.1445, 0.0358], ["O", 0.6544, 0.7014, 0.3951], ["O", 0.5813, 0.1373, 0.7245], ["O", 0.4491, 0.7148, 0.9236], ["O", 0.9726, 0.6495, 0.9112], ["O", 0.372, 0.6351, 0.1681], ["Hf", 0.7244, 0.0285, 0.7736], ["Hf", 0.3125, 0.8181, 0.8644], ["Ho", 0.6143, 0.1082, 0.5114], ["Hf", 0.5309, 0.3229, 0.7153], ["O", 0.9027, 0.7858, 0.4314], ["Hf", 0.748, 0.6642, 0.0702], ["O", 0.9692, 0.5499, 0.4], ["O", 0.6673, 0.6595, 0.6348], ["O", 0.2216, 0.3622, 0.3577], ["O", 0.2599, 0.6386, 0.8279], ["Hf", 0.2736, 0.7752, 0.239], ["O", 0.8627, 0.8089, 0.0355], ["Ho", 0.7949, 0.595, 0.5049], ["O", 0.1938, 0.8451, 0.3959]]}, "structure_after_r2scan": {"lattice_angstrom": [[10.697, 0.048, -0.216], [0.048, 11.891, 0.121], [-0.216, 0.121, 10.823]], "sites_fractional": [["O", 0.108, 0.8148, 0.8203], ["Ho", 0.3575, 0.099, 0.8093], ["O", 0.7895, 0.9812, 0.2078], ["O", 0.0624, 0.0131, 0.6017], ["Hf", 0.5318, 0.9327, 0.0704], ["Ho", 0.8794, 0.9786, 0.5224], ["O", 0.369, 0.7858, 0.6415], ["Ho", 0.0922, 0.2167, 0.4325], ["O", 0.4662, 0.4927, 0.9421], ["O", 0.2025, 0.5991, 0.3471], ["Hf", 0.8342, 0.1734, 0.2607], ["O", 0.135, 0.1306, 0.8242], ["O", 0.632, 0.8907, 0.7028], ["O", 0.1026, 0.6638, 0.5698], ["O", 0.8469, 0.4982, 0.0676], ["Hf", 0.87, 0.4541, 0.2612], ["Hf", 0.8594, 0.992, 0.034], ["Hf", 0.0463, 0.9852, 0.7817], ["O", 0.3762, 0.2823, 0.7241], ["Hf", 0.4351, 0.2235, 0.0706], ["O", 0.6842, 0.4697, 0.384], ["O", 0.4867, 0.3539, 0.1644], ["Ho", 0.5208, 0.5786, 0.7686], ["Hf", 0.2445, 0.4705, 0.2444], ["O", 0.8763, 0.9082, 0.7215], ["O", 0.6399, 0.798, 0.1458], ["O", 0.9377, 0.3081, 0.3253], ["O", 0.0509, 0.3152, 0.9666], ["O", 0.8845, 0.0688, 0.8648], ["Ho", 0.2373, 0.9368, 0.533], ["O", 0.6828, 0.1813, 0.363], ["O", 0.647, 0.4285, 0.7887], ["Hf", 0.5422, 0.5936, 0.307], ["O", 0.2585, 0.9622, 0.7345], ["O", 0.6974, 0.6325, 0.9061], ["O", 0.4343, 0.462, 0.3627], ["O", 0.0751, 0.4784, 0.8043], ["O", 0.8869, 0.6445, 0.6878], ["O", 0.8683, 0.6968, 0.23], ["Ho", 0.1735, 0.3169, 0.7896], ["Hf", 0.0318, 0.4743, 0.0034], ["Hf", 0.3482, 0.6069, 0.9902], ["Hf", 0.0673, 0.6383, 0.7504], ["O", 0.7643, 0.1012, 0.6151], ["O", 0.5632, 0.2978, 0.5522], ["O", 0.212, 0.0715, 0.3938], ["Ho", 0.5491, 0.8173, 0.5307], ["O", 0.9266, 0.1384, 0.1069], ["Hf", 0.7605, 0.8326, 0.304], ["Ho", 0.6451, 0.423, 0.0113], ["O", 0.432, 0.9802, 0.4735], ["O", 0.2224, 0.4892, 0.0497], ["O", 0.6762, 0.9839, 0.9609], ["O", 0.6849, 0.9286, 0.4363], ["O", 0.4084, 0.9515, 0.9307], ["O", 0.6357, 0.5668, 0.1538], ["O", 0.2774, 0.1524, 0.1613], ["Ho", 0.7651, 0.756, 0.7769], ["Hf", 0.5855, 0.326, 0.3323], ["O", 0.1656, 0.2936, 0.5934], ["O", 0.3878, 0.9045, 0.2108], ["O", 0.5627, 0.2545, 0.9388], ["Hf", 0.3644, 0.0645, 0.3003], ["O", 0.4441, 0.2029, 0.3739], ["O", 0.055, 0.9624, 0.0026], ["O", 0.7316, 0.3321, 0.1971], ["O", 0.517, 0.0824, 0.1473], ["Hf", 0.0301, 0.6954, 0.3676], ["Ho", 0.296, 0.6451, 0.5306], ["O", 0.9387, 0.0987, 0.3881], ["O", 0.2584, 0.7674, 0.028], ["O", 0.0495, 0.4746, 0.1976], ["O", 0.0986, 0.7586, 0.1979], ["O", 0.4284, 0.7138, 0.3884], ["Ho", 0.3537, 0.3498, 0.522], ["O", 0.3006, 0.2284, 0.9421], ["Hf", 0.0662, 0.7895, 0.0156], ["O", 0.3933, 0.5062, 0.6214], ["Ho", 0.1154, 0.1529, 0.0277], ["O", 0.6712, 0.6989, 0.3988], ["O", 0.5536, 0.1152, 0.7312], ["O", 0.4644, 0.7234, 0.8996], ["O", 0.0113, 0.6421, 0.9447], ["O", 0.3823, 0.6184, 0.1806], ["Hf", 0.7208, 0.0231, 0.7707], ["Hf", 0.319, 0.8141, 0.8237], ["Ho", 0.5846, 0.1051, 0.5126], ["Hf", 0.5583, 0.2901, 0.7425], ["O", 0.9178, 0.8214, 0.4203], ["Hf", 0.7604, 0.6719, 0.0716], ["O", 0.9262, 0.5537, 0.4083], ["O", 0.6362, 0.6711, 0.6406], ["O", 0.2203, 0.3404, 0.3505], ["O", 0.2602, 0.6416, 0.8147], ["Hf", 0.2903, 0.7631, 0.2459], ["O", 0.8639, 0.8161, 0.9982], ["Ho", 0.7723, 0.5784, 0.5336], ["O", 0.2001, 0.8057, 0.4037]]}, "run_times": ["r²SCAN and HSE06 on the channel's crystal in our DFT code (4 atoms): 11 s on 16 vCPUs (Intel Xeon).", "melt, quench and vibrations of the glass with PET-MAD, 6 runs (98 atoms): 1,258 to 1,694 s each on 4 vCPUs (AMD EPYC).", "r²SCAN relaxation of the glass in our DFT code, 6 runs (98 atoms): 196 to 528 s each on 16 vCPUs (AMD EPYC, Intel Xeon).", "levels of the glass in our DFT code, once with HSE06 and twice with dielectric-dependent PBE0, 6 runs (98 atoms): 441 to 829 s each on 16 vCPUs (AMD EPYC, Intel Xeon).", "melt and quench of the insulator on the channel with PET-MAD, 10 runs (275 atoms): 1,005 to 2,086 s each on 16 vCPUs (AMD EPYC, Intel Xeon).", "r²SCAN relaxation of the stack in our DFT code, 10 runs (365 atoms): 457 to 1,437 s each on 16 vCPUs (Intel Xeon)."]}